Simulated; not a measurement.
{"formula": "La3Pd7Si4", "space_group": "C2/m", "property": "orbital make-up of the electronic states", "method": {"name": "r²SCAN, with Löwdin's projections of the states", "program": "our DFT code", "known_error": "In our tests on 61 crystals, our DFT code and VASP agreed within 0.05 eV on a centre and 1 point on a share nine times in ten, but another choice of orbitals often changes a share by 10 to 60% of itself, and typically moves a centre by 0.1 eV, or by 0.3 for an early metal's d and 0.7 for a metal's p."}, "notes": ["Our DFT code projects the states on free atoms' orbitals, made orthogonal by Löwdin's method, and our own script averages over energy, so counts and shares are approximate.", "A shell's centre is the mean energy of the middle 80% of its filled states, over all its element's atoms, and its marks are the means around their 10% and 90% points. Its count includes its share of the bonds, so a formally empty shell has one too.", "Energies are from the Fermi level, and states are counted down to −12 eV, or −17 for La 5d and Si 3p. A shell may have gaps between its marks, so its centre is a mean and needn't be a level. Weight in a distant band can pull a mark far out, and the centre too.", "Densities of states are of both spins, and are converged to about 5%, except beside narrow peaks and in dips. Those at the Fermi level are averaged over about 0.1 eV, so beside a steep edge they take in its tail.", "The rest of the states lies in shells that aren't named, such as most elements' outer s, or in no orbital, as between the atoms. Most metals' empty p shells aren't projected on, so their neighbours' counts and shares take in part of that weight.", "The d shell of La is wide enough to take in part of the neighbours' states, so its weight in the filled states and at the Fermi level can be too high.", "The f shell of La is empty in the free atom, so its count is mixed in from other states, and its weight in the filled states and at the Fermi level depends much on the projection."], "structure": {"cell": {"a": 16.108, "b": 4.124, "c": 9.743, "beta": 126.61}, "sites": [["La", "2a", 0, 0, 0], ["La", "4i", 0.3257, 0, 0.3279], ["Pd", "2c", 0, 0, 0.5], ["Pd", "4i", 0.1722, 0, 0.4217], ["Pd", "4i", 0.3046, 0, 0.9657], ["Pd", "4i", 0.4935, 0, 0.7307], ["Si", "4i", 0.1094, 0, 0.8278], ["Si", "4i", 0.3349, 0, 0.7191]], "relaxed_in": "r²SCAN", "starting_structure": "a calculated one from the Alexandria database"}, "values": {"filled_shells": {"La 5d": {"electrons_per_atom": 2.2, "centre_eV": -2.82, "lower_mark_eV": -7.1, "upper_mark_eV": -0.4}, "La 4f": {"electrons_per_atom": 0.2, "centre_eV": -2.26, "lower_mark_eV": -5.0, "upper_mark_eV": -0.3}, "Pd 4d": {"electrons_per_atom": 9.2, "centre_eV": -3.48, "lower_mark_eV": -5.0, "upper_mark_eV": -2.0}, "Si 3p": {"electrons_per_atom": 2.9, "centre_eV": -3.15, "lower_mark_eV": -5.4, "upper_mark_eV": -0.4}}, "states_at_the_fermi_level_per_eV_per_atom": 0.44, "mean_states_per_eV_per_atom_in_ranges_from_the_fermi_level": {"−1.5 to 0 eV": 0.5, "−0.3 to 0 eV": 0.53, "0 to 0.3 eV": 0.49, "0 to 1.5 eV": 0.47}, "shares_at_the_fermi_level_percent": {"Si 3p": 32, "La 5d": 27, "Pd 4d": 26, "La 4f": 3, "the rest": 12}, "states_at_the_fermi_level_per_eV_per_atom_of_its_element": {"La 5d": 0.55, "La 4f": 0.057, "Pd 4d": 0.23, "Si 3p": 0.49}}, "ground_state": {"method": "r²SCAN", "program": "our DFT code", "energy_above_hull_meV_per_atom": 66, "magnetic_order": "none"}, "notes_on_the_results": {"notes": ["Within 1.5 eV of the Fermi level the density of states, per eV and atom and averaged over about 0.1 eV, is highest (0.61) at +0.35 eV. Within 1.5 eV of the Fermi level it is lowest (0.32) at +1.05 eV."]}, "run_times": {"this_property": ["Our DFT code, r²SCAN single point with density of states (14 atoms, 9×9×9 k-mesh, 17×17×17 k-mesh for the density of states): 4.7 min on 16 vCPUs (Intel Xeon)."]}}